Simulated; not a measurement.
{"material": "amorphous Ta₂Ti₂O₉ on 4H-SiC", "family": "amorphous insulators on GaN and silicon carbide", "design": {"channel": "4H-SiC", "host": "Ti", "guest": "Ta", "share": 0.5, "nitrogen": 0}, "what": "one periodic stack of amorphous Ta₂Ti₂O₉ and 4H-SiC(0001), with two interfaces", "formula": "Ta14Ti14C120H24O75Si120", "method": "Quenched from the melt with the learned potential PET-MAD, and partly relaxed in r²SCAN with the channel's inner planes held. The barriers use this stack's line-up, HSE06 edges for the channel, and dielectric-dependent PBE0 edges for the vibrating glass. The channel is two mirrored halves, whose backs are capped with hydrogen and face each other across a gap.", "check_against_measurements": {"summary": "Barriers for holes were compared with 18 photoemission values from three groups, mostly of simple oxides on GaN. A change of insulator within one group's values was 0.63 eV off, against 1.03 eV for predicting no change, but among the metal oxides alone it was hardly better than predicting no change. Barriers for electrons failed the same check (1.6 eV off, no better than no change), and oxynitrides, the interface's own dipole and the other properties are unchecked.", "properties": {"barrier for holes": {"bar": "missed, with an error in a change of 0.63 eV, where 0.5 was allowed and predicting no change gives 1.03", "least_change_taken_as_resolved": "0.65 eV"}}, "failed": {"barrier for electrons": "an error in a change of 1.63 eV, against a bar of 0.50 and 1.60 for predicting no change"}}, "known_limit": "Against 12 measured cases on GaN and SiC, ten of this method's conduction edges were within about 0.8 eV, as often high as low. MgO's was about 3 eV too low, and that of an oxide of Al and Ti 1.5 eV too high. So a change in the barrier for electrons between insulators was no better than predicting none.", "caveats": ["By our own rule, a cell is partly crystallised if its cations' strongest Bragg peak is over half a perfect crystal's. Glassy ones have 0.15 to 0.4 of it, and some lie between.", "The hybrid's gaps of these glasses can miss those of real films by about 2 eV either way. Silica's is 9.9 eV against a measured 8.9 (Afanas'ev and Stesmans, 2000), and MgO's barriers on GaN are 2.3 eV for holes and 0.1 for electrons, against a measured 1.2 and 2.8 (Supardan and colleagues, 2019)."], "quench_ps": 14.1, "partly_crystallised": false, "strongest_bragg_peak_of_the_cations": 0.249, "barriers_ev": {"electrons": -0.125, "holes": 2.139}, "r2scan_gap_at_one_k_point_ev": 2.112, "largest_force_left_ev_angstrom": 0.075, "structure_from_learned_potential": {"lattice_angstrom": [[9.228, 5.328, 0.0], [-9.228, 5.328, 0.0], [0.0, 0.0, 45.364]], "sites_fractional": [["Si", 0.9983, 0.5045, 0.6061], ["Si", 0.1682, 0.8368, 0.6032], ["Si", 0.0007, 0.0023, 0.6032], ["Si", 0.1713, 0.3344, 0.6038], ["Si", 0.3295, 0.6611, 0.6053], ["Si", 0.336, 0.168, 0.6045], ["Si", 0.5025, 0.5067, 0.6022], ["Si", 0.6699, 0.8369, 0.6034], ["Si", 0.5001, 0.0012, 0.6043], ["Si", 0.6631, 0.3332, 0.6048], ["Si", 0.8295, 0.6673, 0.605], ["Si", 0.8317, 0.1666, 0.6038], ["C", 0.1659, 0.6674, 0.591], ["C", 0.3341, 0.0009, 0.5899], ["C", 0.1684, 0.1669, 0.5903], ["C", 0.3335, 0.5008, 0.589], ["C", 0.4984, 0.8319, 0.5918], ["C", 0.4995, 0.3365, 0.5901], ["C", 0.6692, 0.671, 0.5891], ["C", 0.8344, 0.0023, 0.5892], ["C", 0.6662, 0.1678, 0.5901], ["C", 0.8317, 0.5009, 0.5914], ["C", 0.9988, 0.8331, 0.5908], ["C", 0.0014, 0.3371, 0.5922], ["Si", 0.1665, 0.6664, 0.549], ["Si", 0.3335, 0.0002, 0.5485], ["Si", 0.1672, 0.1668, 0.5487], ["Si", 0.3332, 0.5002, 0.5482], ["Si", 0.4994, 0.8328, 0.5492], ["Si", 0.4998, 0.3337, 0.5487], ["Si", 0.6674, 0.6675, 0.5481], ["Si", 0.8333, 0.0003, 0.5482], ["Si", 0.6664, 0.1668, 0.5487], ["Si", 0.833, 0.5001, 0.5492], ["Si", 0.9994, 0.833, 0.5488], ["Si", 0.0002, 0.3345, 0.5494], ["C", 0.1667, 0.5, 0.5348], ["C", 0.3333, 0.8333, 0.5348], ["C", 0.1667, 1.0, 0.5348], ["C", 0.3333, 0.3333, 0.5348], ["C", 0.5, 0.6667, 0.5348], ["C", 0.5, 0.1667, 0.5348], ["C", 0.6667, 0.5, 0.5348], ["C", 0.8333, 0.8333, 0.5348], ["C", 0.6667, 1.0, 0.5348], ["C", 0.8333, 0.3333, 0.5348], ["C", 0.0, 0.6667, 0.5348], ["C", 0.0, 0.1667, 0.5348], ["Si", 0.1667, 0.5, 0.4931], ["Si", 0.3333, 0.8333, 0.4931], ["Si", 0.1667, 1.0, 0.4931], ["Si", 0.3333, 0.3333, 0.4931], ["Si", 0.5, 0.6667, 0.4931], ["Si", 0.5, 0.1667, 0.4931], ["Si", 0.6667, 0.5, 0.4931], ["Si", 0.8333, 0.8333, 0.4931], ["Si", 0.6667, 1.0, 0.4931], ["Si", 0.8333, 0.3333, 0.4931], ["Si", 0.0, 0.6667, 0.4931], ["Si", 0.0, 0.1667, 0.4931], ["C", 0.1667, 0.6667, 0.4792], ["C", 0.3333, 0.0, 0.4792], ["C", 0.1667, 0.1667, 0.4792], ["C", 0.3333, 0.5, 0.4792], ["C", 0.5, 0.8333, 0.4792], ["C", 0.5, 0.3333, 0.4792], ["C", 0.6667, 0.6667, 0.4792], ["C", 0.8333, 0.0, 0.4792], ["C", 0.6667, 0.1667, 0.4792], ["C", 0.8333, 0.5, 0.4792], ["C", 0.0, 0.8333, 0.4792], ["C", 0.0, 0.3333, 0.4792], ["Si", 0.1667, 0.6667, 0.4376], ["Si", 0.3333, 0.0, 0.4376], ["Si", 0.1667, 0.1667, 0.4376], ["Si", 0.3333, 0.5, 0.4376], ["Si", 0.5, 0.8333, 0.4376], ["Si", 0.5, 0.3333, 0.4376], ["Si", 0.6667, 0.6667, 0.4376], ["Si", 0.8333, 0.0, 0.4376], ["Si", 0.6667, 0.1667, 0.4376], ["Si", 0.8333, 0.5, 0.4376], ["Si", 0.0, 0.8333, 0.4376], ["Si", 0.0, 0.3333, 0.4376], ["C", 1.0, 0.5, 0.4238], ["C", 0.1667, 0.8333, 0.4238], ["C", 0.0, 0.0, 0.4238], ["C", 0.1667, 0.3333, 0.4238], ["C", 0.3333, 0.6667, 0.4238], ["C", 0.3333, 0.1667, 0.4238], ["C", 0.5, 0.5, 0.4238], ["C", 0.6667, 0.8333, 0.4238], ["C", 0.5, 1.0, 0.4238], ["C", 0.6667, 0.3333, 0.4238], ["C", 0.8333, 0.6667, 0.4238], ["C", 0.8333, 0.1667, 0.4238], ["Si", 1.0, 0.5, 0.3821], ["Si", 0.1667, 0.8333, 0.3821], ["Si", 0.0, 0.0, 0.3821], ["Si", 0.1667, 0.3333, 0.3821], ["Si", 0.3333, 0.6667, 0.3821], ["Si", 0.3333, 0.1667, 0.3821], ["Si", 0.5, 0.5, 0.3821], ["Si", 0.6667, 0.8333, 0.3821], ["Si", 0.5, 1.0, 0.3821], ["Si", 0.6667, 0.3333, 0.3821], ["Si", 0.8333, 0.6667, 0.3821], ["Si", 0.8333, 0.1667, 0.3821], ["C", 0.1667, 0.6667, 0.3682], ["C", 0.3333, 0.0, 0.3682], ["C", 0.1667, 0.1667, 0.3682], ["C", 0.3333, 0.5, 0.3682], ["C", 0.5, 0.8333, 0.3682], ["C", 0.5, 0.3333, 0.3682], ["C", 0.6667, 0.6667, 0.3682], ["C", 0.8333, 0.0, 0.3682], ["C", 0.6667, 0.1667, 0.3682], ["C", 0.8333, 0.5, 0.3682], ["C", 0.0, 0.8333, 0.3682], ["C", 0.0, 0.3333, 0.3682], ["H", 0.1667, 0.6667, 0.3446], ["H", 0.3333, 0.0, 0.3446], ["H", 0.1667, 0.1667, 0.3446], ["H", 0.3333, 0.5, 0.3446], ["H", 0.5, 0.8333, 0.3446], ["H", 0.5, 0.3333, 0.3446], ["H", 0.6667, 0.6667, 0.3446], ["H", 0.8333, 0.0, 0.3446], ["H", 0.6667, 0.1667, 0.3446], ["H", 0.8333, 0.5, 0.3446], ["H", 0.0, 0.8333, 0.3446], ["H", 0.0, 0.3333, 0.3446], ["Si", 0.0018, 0.5015, 0.0015], ["Si", 0.1664, 0.8326, 0.9996], ["Si", 0.0038, 0.0048, 0.9998], ["Si", 0.1666, 0.3296, 0.9984], ["Si", 0.3332, 0.6658, 0.0012], ["Si", 0.3346, 0.1718, 0.999], ["Si", 0.5006, 0.5018, 0.0015], ["Si", 0.6711, 0.836, 0.9996], ["Si", 0.502, 0.0028, 0.0012], ["Si", 0.6653, 0.3347, 0.0015], ["Si", 0.8305, 0.6695, 0.9986], ["Si", 0.8303, 0.1701, 1.0], ["C", 0.1679, 0.6686, 0.0148], ["C", 0.3325, 0.0013, 0.0127], ["C", 0.1687, 0.1682, 0.0144], ["C", 0.3312, 0.4987, 0.0137], ["C", 0.5012, 0.8341, 0.0133], ["C", 0.5002, 0.3348, 0.0147], ["C", 0.6669, 0.6688, 0.0146], ["C", 0.8358, 0.0047, 0.0133], ["C", 0.6661, 0.169, 0.0153], ["C", 0.8339, 0.5028, 0.0132], ["C", 0.0003, 0.8345, 0.0128], ["C", 0.0009, 0.3336, 0.0132], ["Si", 0.167, 0.6673, 0.0559], ["Si", 0.3327, 0.0003, 0.055], ["Si", 0.1671, 0.1671, 0.0554], ["Si", 0.3324, 0.4992, 0.0554], ["Si", 0.5004, 0.8333, 0.0553], ["Si", 0.4997, 0.3332, 0.0558], ["Si", 0.667, 0.6672, 0.0556], ["Si", 0.834, 0.0011, 0.0551], ["Si", 0.6667, 0.1671, 0.0561], ["Si", 0.8333, 0.5008, 0.0553], ["Si", 0.0, 0.8335, 0.0549], ["Si", 0.0004, 0.3329, 0.0552], ["C", 0.1667, 0.5, 0.0693], ["C", 0.3333, 0.8333, 0.0693], ["C", 0.1667, 1.0, 0.0693], ["C", 0.3333, 0.3333, 0.0693], ["C", 0.5, 0.6667, 0.0693], ["C", 0.5, 0.1667, 0.0693], ["C", 0.6667, 0.5, 0.0693], ["C", 0.8333, 0.8333, 0.0693], ["C", 0.6667, 1.0, 0.0693], ["C", 0.8333, 0.3333, 0.0693], ["C", 0.0, 0.6667, 0.0693], ["C", 0.0, 0.1667, 0.0693], ["Si", 0.1667, 0.5, 0.111], ["Si", 0.3333, 0.8333, 0.111], ["Si", 0.1667, 1.0, 0.111], ["Si", 0.3333, 0.3333, 0.111], ["Si", 0.5, 0.6667, 0.111], ["Si", 0.5, 0.1667, 0.111], ["Si", 0.6667, 0.5, 0.111], ["Si", 0.8333, 0.8333, 0.111], ["Si", 0.6667, 1.0, 0.111], ["Si", 0.8333, 0.3333, 0.111], ["Si", 0.0, 0.6667, 0.111], ["Si", 0.0, 0.1667, 0.111], ["C", 0.1667, 0.6667, 0.1249], ["C", 0.3333, 0.0, 0.1249], ["C", 0.1667, 0.1667, 0.1249], ["C", 0.3333, 0.5, 0.1249], ["C", 0.5, 0.8333, 0.1249], ["C", 0.5, 0.3333, 0.1249], ["C", 0.6667, 0.6667, 0.1249], ["C", 0.8333, 0.0, 0.1249], ["C", 0.6667, 0.1667, 0.1249], ["C", 0.8333, 0.5, 0.1249], ["C", 0.0, 0.8333, 0.1249], ["C", 0.0, 0.3333, 0.1249], ["Si", 0.1667, 0.6667, 0.1665], ["Si", 0.3333, 0.0, 0.1665], ["Si", 0.1667, 0.1667, 0.1665], ["Si", 0.3333, 0.5, 0.1665], ["Si", 0.5, 0.8333, 0.1665], ["Si", 0.5, 0.3333, 0.1665], ["Si", 0.6667, 0.6667, 0.1665], ["Si", 0.8333, 0.0, 0.1665], ["Si", 0.6667, 0.1667, 0.1665], ["Si", 0.8333, 0.5, 0.1665], ["Si", 0.0, 0.8333, 0.1665], ["Si", 0.0, 0.3333, 0.1665], ["C", 1.0, 0.5, 0.1803], ["C", 0.1667, 0.8333, 0.1803], ["C", 0.0, 0.0, 0.1803], ["C", 0.1667, 0.3333, 0.1803], ["C", 0.3333, 0.6667, 0.1803], ["C", 0.3333, 0.1667, 0.1803], ["C", 0.5, 0.5, 0.1803], ["C", 0.6667, 0.8333, 0.1803], ["C", 0.5, 1.0, 0.1803], ["C", 0.6667, 0.3333, 0.1803], ["C", 0.8333, 0.6667, 0.1803], ["C", 0.8333, 0.1667, 0.1803], ["Si", 1.0, 0.5, 0.222], ["Si", 0.1667, 0.8333, 0.222], ["Si", 0.0, 0.0, 0.222], ["Si", 0.1667, 0.3333, 0.222], ["Si", 0.3333, 0.6667, 0.222], ["Si", 0.3333, 0.1667, 0.222], ["Si", 0.5, 0.5, 0.222], ["Si", 0.6667, 0.8333, 0.222], ["Si", 0.5, 1.0, 0.222], ["Si", 0.6667, 0.3333, 0.222], ["Si", 0.8333, 0.6667, 0.222], ["Si", 0.8333, 0.1667, 0.222], ["C", 0.1667, 0.6667, 0.2359], ["C", 0.3333, 0.0, 0.2359], ["C", 0.1667, 0.1667, 0.2359], ["C", 0.3333, 0.5, 0.2359], ["C", 0.5, 0.8333, 0.2359], ["C", 0.5, 0.3333, 0.2359], ["C", 0.6667, 0.6667, 0.2359], ["C", 0.8333, 0.0, 0.2359], ["C", 0.6667, 0.1667, 0.2359], ["C", 0.8333, 0.5, 0.2359], ["C", 0.0, 0.8333, 0.2359], ["C", 0.0, 0.3333, 0.2359], ["H", 0.1667, 0.6667, 0.2595], ["H", 0.3333, 0.0, 0.2595], ["H", 0.1667, 0.1667, 0.2595], ["H", 0.3333, 0.5, 0.2595], ["H", 0.5, 0.8333, 0.2595], ["H", 0.5, 0.3333, 0.2595], ["H", 0.6667, 0.6667, 0.2595], ["H", 0.8333, 0.0, 0.2595], ["H", 0.6667, 0.1667, 0.2595], ["H", 0.8333, 0.5, 0.2595], ["H", 0.0, 0.8333, 0.2595], ["H", 0.0, 0.3333, 0.2595], ["O", 0.6612, 0.9832, 0.7954], ["O", 0.5741, 0.3236, 0.7326], ["Ti", 0.3029, 0.7645, 0.7293], ["O", 0.3381, 0.503, 0.8049], ["O", 0.3278, 0.139, 0.7782], ["O", 0.9816, 0.7563, 0.6945], ["Ta", 0.2996, 0.0789, 0.8179], ["O", 0.056, 0.5304, 0.9099], ["O", 0.4954, 0.8423, 0.7329], ["O", 0.3532, 0.1001, 0.8614], ["Ti", 0.8968, 0.5564, 0.7655], ["Ti", 0.3707, 0.42, 0.8365], ["O", 0.5609, 0.1022, 0.7501], ["O", 0.8064, 0.1816, 0.9644], ["Ta", 0.9115, 0.1878, 0.8817], ["Ta", 0.3285, 0.4863, 0.6669], ["O", 0.9778, 0.1582, 0.6902], ["O", 0.4364, 0.3908, 0.6823], ["O", 0.8091, 0.1442, 0.7385], ["O", 0.7988, 0.8666, 0.6883], ["O", 0.2559, 0.2307, 0.8297], ["Ti", 0.623, 0.0507, 0.8302], ["O", 0.8931, 0.8474, 0.9107], ["Ta", 0.383, 0.1067, 0.7381], ["O", 0.0298, 0.0092, 0.7301], ["O", 0.2103, 0.6969, 0.693], ["Ta", 0.7385, 0.7497, 0.9316], ["O", 0.6286, 0.5569, 0.9141], ["O", 0.2662, 0.9019, 0.7435], ["O", 0.0191, 0.5136, 0.9654], ["Ti", 0.8725, 0.0347, 0.6617], ["O", 0.1635, 0.3084, 0.9626], ["O", 0.4993, 0.0122, 0.6404], ["O", 0.2976, 0.2275, 0.7252], ["O", 0.8972, 0.7132, 0.7534], ["O", 0.4406, 0.5112, 0.7465], ["O", 0.6852, 0.2192, 0.6883], ["O", 0.6973, 0.2503, 0.8385], ["O", 0.6901, 0.8458, 0.6397], ["O", 0.5131, 0.5404, 0.6378], ["Ti", 0.1513, 0.1544, 0.9383], ["O", 0.7753, 0.1859, 0.9074], ["O", 0.3087, 0.7113, 0.906], ["O", 0.4833, 0.0178, 0.9114], ["O", 0.3523, 0.1613, 0.64], ["O", 0.6877, 0.8419, 0.9645], ["Ti", 0.8858, 0.8258, 0.724], ["O", 0.4932, 0.6593, 0.6846], ["O", 0.5772, 0.274, 0.9152], ["O", 0.2077, 0.4063, 0.7], ["O", 0.2386, 0.6182, 0.7549], ["O", 0.8874, 0.445, 0.7335], ["O", 0.9956, 0.5289, 0.6426], ["Ta", 0.6659, 0.9647, 0.7547], ["Ti", 0.2843, 0.4834, 0.7666], ["O", 0.3519, 0.2933, 0.9118], ["O", 0.6244, 0.8276, 0.9093], ["O", 0.6969, 0.6038, 0.7046], ["Ta", 0.7222, 0.2603, 0.7263], ["O", 0.8702, 0.5877, 0.8417], ["O", 0.5181, 0.9032, 0.8565], ["Ta", 0.3744, 0.1247, 0.9009], ["O", 0.1206, 0.3063, 0.7575], ["Ta", 0.6505, 0.1687, 0.94], ["Ti", 0.7095, 0.4204, 0.828], ["O", 0.1636, 0.8368, 0.64], ["O", 0.1663, 0.8099, 0.9627], ["O", 0.8282, 0.1504, 0.6395], ["O", 0.453, 0.0398, 0.8153], ["O", 0.3112, 0.6296, 0.6408], ["Ta", 0.1766, 0.552, 0.8763], ["O", 0.654, 0.3266, 0.9648], ["O", 0.0429, 0.6217, 0.7929], ["O", 0.3381, 0.1891, 0.9633], ["O", 0.5472, 0.4313, 0.8368], ["O", 0.5159, 0.0178, 0.9652], ["O", 0.1777, 0.6823, 0.8497], ["O", 0.3195, 0.5034, 0.8679], ["Ti", 0.5193, 0.3992, 0.935], ["O", 0.1268, 0.9026, 0.8206], ["O", 0.8129, 0.6675, 0.6413], ["O", 0.0416, 0.1646, 0.9055], ["Ta", 0.169, 0.6566, 0.9421], ["O", 0.1979, 0.3416, 0.6394], ["O", 0.3176, 0.6571, 0.9645], ["Ti", 0.5008, 0.1588, 0.6613], ["Ta", 0.0702, 0.6949, 0.6685], ["O", 0.6444, 0.3196, 0.6402], ["O", 0.7538, 0.8575, 0.7479], ["Ta", 0.1155, 0.2149, 0.7218], ["O", 0.501, 0.5004, 0.9658], ["O", 0.0221, 0.3691, 0.8631], ["O", 0.9977, 0.0094, 0.6393], ["O", 0.4021, 0.0798, 0.6973], ["O", 0.8047, 0.0675, 0.8521], ["O", 0.7407, 0.441, 0.7884], ["O", 0.819, 0.6759, 0.9632], ["Ta", 0.6691, 0.6858, 0.668], ["Ti", 0.048, 0.7056, 0.8268], ["O", 0.0222, 0.0193, 0.9639], ["Ti", 0.4954, 0.8621, 0.8949], ["Ti", 0.5185, 0.451, 0.7175], ["O", 0.1982, 0.0159, 0.9178]]}, "structure_after_r2scan": {"lattice_angstrom": [[9.228, 5.328, 0.0], [-9.228, 5.328, 0.0], [0.0, 0.0, 45.364]], "sites_fractional": [["Si", 0.9976, 0.5028, 0.6057], ["Si", 0.1675, 0.8351, 0.6033], ["Si", 0.0004, 0.0011, 0.603], ["Si", 0.1708, 0.3331, 0.6036], ["Si", 0.3291, 0.66, 0.6049], ["Si", 0.3354, 0.1666, 0.6042], ["Si", 0.5014, 0.5047, 0.6019], ["Si", 0.6693, 0.8353, 0.6033], ["Si", 0.4998, 0.0, 0.604], ["Si", 0.6629, 0.3315, 0.6046], ["Si", 0.8283, 0.6652, 0.6047], ["Si", 0.8315, 0.1648, 0.6037], ["C", 0.1656, 0.6666, 0.5909], ["C", 0.3334, 0.9995, 0.5899], ["C", 0.1681, 0.1658, 0.5902], ["C", 0.333, 0.4995, 0.5889], ["C", 0.4982, 0.8309, 0.5918], ["C", 0.4993, 0.3353, 0.5901], ["C", 0.6682, 0.6694, 0.5891], ["C", 0.834, 0.0008, 0.5891], ["C", 0.6662, 0.1666, 0.5901], ["C", 0.8311, 0.4994, 0.5913], ["C", 0.9984, 0.8319, 0.591], ["C", 0.001, 0.3356, 0.5922], ["Si", 0.1664, 0.6663, 0.549], ["Si", 0.3333, 0.9998, 0.5485], ["Si", 0.1673, 0.1666, 0.5486], ["Si", 0.3331, 0.4999, 0.5481], ["Si", 0.4994, 0.8326, 0.5491], ["Si", 0.4997, 0.3335, 0.5486], ["Si", 0.6673, 0.6673, 0.5481], ["Si", 0.8332, 0.9999, 0.5482], ["Si", 0.6666, 0.1666, 0.5487], ["Si", 0.8328, 0.4997, 0.5492], ["Si", 0.9993, 0.8327, 0.5488], ["Si", 0.0002, 0.3342, 0.5493], ["C", 0.1667, 0.5, 0.5348], ["C", 0.3333, 0.8333, 0.5348], ["C", 0.1667, 1.0, 0.5348], ["C", 0.3333, 0.3333, 0.5348], ["C", 0.5, 0.6667, 0.5348], ["C", 0.5, 0.1667, 0.5348], ["C", 0.6667, 0.5, 0.5348], ["C", 0.8333, 0.8333, 0.5348], ["C", 0.6667, 1.0, 0.5348], ["C", 0.8333, 0.3333, 0.5348], ["C", 0.0, 0.6667, 0.5348], ["C", 0.0, 0.1667, 0.5348], ["Si", 0.1667, 0.5, 0.4931], ["Si", 0.3333, 0.8333, 0.4931], ["Si", 0.1667, 1.0, 0.4931], ["Si", 0.3333, 0.3333, 0.4931], ["Si", 0.5, 0.6667, 0.4931], ["Si", 0.5, 0.1667, 0.4931], ["Si", 0.6667, 0.5, 0.4931], ["Si", 0.8333, 0.8333, 0.4931], ["Si", 0.6667, 1.0, 0.4931], ["Si", 0.8333, 0.3333, 0.4931], ["Si", 0.0, 0.6667, 0.4931], ["Si", 0.0, 0.1667, 0.4931], ["C", 0.1667, 0.6667, 0.4792], ["C", 0.3333, 0.0, 0.4792], ["C", 0.1667, 0.1667, 0.4792], ["C", 0.3333, 0.5, 0.4792], ["C", 0.5, 0.8333, 0.4792], ["C", 0.5, 0.3333, 0.4792], ["C", 0.6667, 0.6667, 0.4792], ["C", 0.8333, 0.0, 0.4792], ["C", 0.6667, 0.1667, 0.4792], ["C", 0.8333, 0.5, 0.4792], ["C", 0.0, 0.8333, 0.4792], ["C", 0.0, 0.3333, 0.4792], ["Si", 0.1667, 0.6667, 0.4376], ["Si", 0.3333, 0.0, 0.4376], ["Si", 0.1667, 0.1667, 0.4376], ["Si", 0.3333, 0.5, 0.4376], ["Si", 0.5, 0.8333, 0.4376], ["Si", 0.5, 0.3333, 0.4376], ["Si", 0.6667, 0.6667, 0.4376], ["Si", 0.8333, 0.0, 0.4376], ["Si", 0.6667, 0.1667, 0.4376], ["Si", 0.8333, 0.5, 0.4376], ["Si", 0.0, 0.8333, 0.4376], ["Si", 0.0, 0.3333, 0.4376], ["C", 1.0, 0.5, 0.4238], ["C", 0.1667, 0.8333, 0.4238], ["C", 0.0, 0.0, 0.4238], ["C", 0.1667, 0.3333, 0.4238], ["C", 0.3333, 0.6667, 0.4238], ["C", 0.3333, 0.1667, 0.4238], ["C", 0.5, 0.5, 0.4238], ["C", 0.6667, 0.8333, 0.4238], ["C", 0.5, 1.0, 0.4238], ["C", 0.6667, 0.3333, 0.4238], ["C", 0.8333, 0.6667, 0.4238], ["C", 0.8333, 0.1667, 0.4238], ["Si", 1.0, 0.5, 0.3821], ["Si", 0.1667, 0.8333, 0.3821], ["Si", 0.0, 0.0, 0.3821], ["Si", 0.1667, 0.3333, 0.3821], ["Si", 0.3333, 0.6667, 0.3821], ["Si", 0.3333, 0.1667, 0.3821], ["Si", 0.5, 0.5, 0.3821], ["Si", 0.6667, 0.8333, 0.3821], ["Si", 0.5, 1.0, 0.3821], ["Si", 0.6667, 0.3333, 0.3821], ["Si", 0.8333, 0.6667, 0.3821], ["Si", 0.8333, 0.1667, 0.3821], ["C", 0.1667, 0.6667, 0.3682], ["C", 0.3333, 0.0, 0.3682], ["C", 0.1667, 0.1667, 0.3682], ["C", 0.3333, 0.5, 0.3682], ["C", 0.5, 0.8333, 0.3682], ["C", 0.5, 0.3333, 0.3682], ["C", 0.6667, 0.6667, 0.3682], ["C", 0.8333, 0.0, 0.3682], ["C", 0.6667, 0.1667, 0.3682], ["C", 0.8333, 0.5, 0.3682], ["C", 0.0, 0.8333, 0.3682], ["C", 0.0, 0.3333, 0.3682], ["H", 0.1667, 0.6667, 0.3446], ["H", 0.3333, 0.0, 0.3446], ["H", 0.1667, 0.1667, 0.3446], ["H", 0.3333, 0.5, 0.3446], ["H", 0.5, 0.8333, 0.3446], ["H", 0.5, 0.3333, 0.3446], ["H", 0.6667, 0.6667, 0.3446], ["H", 0.8333, 0.0, 0.3446], ["H", 0.6667, 0.1667, 0.3446], ["H", 0.8333, 0.5, 0.3446], ["H", 0.0, 0.8333, 0.3446], ["H", 0.0, 0.3333, 0.3446], ["Si", 0.0005, 0.499, 0.0016], ["Si", 0.1654, 0.8299, 0.9994], ["Si", 0.0029, 0.0023, 1.0], ["Si", 0.1661, 0.3278, 0.9984], ["Si", 0.3324, 0.6635, 0.0011], ["Si", 0.3339, 0.1696, 0.9992], ["Si", 0.5007, 0.5005, 0.0012], ["Si", 0.67, 0.8334, 0.9996], ["Si", 0.5009, 0.0003, 0.0014], ["Si", 0.665, 0.3325, 0.0015], ["Si", 0.8301, 0.6669, 0.9989], ["Si", 0.8299, 0.1679, 0.0001], ["C", 0.1673, 0.6665, 0.0147], ["C", 0.3317, 0.9992, 0.0125], ["C", 0.168, 0.1663, 0.0144], ["C", 0.3312, 0.497, 0.0134], ["C", 0.5004, 0.832, 0.0131], ["C", 0.5, 0.3333, 0.0144], ["C", 0.6666, 0.6669, 0.0146], ["C", 0.8348, 0.0024, 0.0132], ["C", 0.6654, 0.1668, 0.0153], ["C", 0.8332, 0.5005, 0.0132], ["C", 0.9998, 0.8324, 0.0127], ["C", 0.0005, 0.3317, 0.0131], ["Si", 0.1668, 0.6669, 0.0559], ["Si", 0.3324, 0.9998, 0.055], ["Si", 0.167, 0.1668, 0.0554], ["Si", 0.3325, 0.4989, 0.0553], ["Si", 0.5001, 0.8327, 0.0553], ["Si", 0.4997, 0.333, 0.0557], ["Si", 0.6668, 0.6668, 0.0556], ["Si", 0.8338, 0.0006, 0.0551], ["Si", 0.6665, 0.1667, 0.0561], ["Si", 0.833, 0.5003, 0.0553], ["Si", 1.0, 0.8331, 0.0549], ["Si", 0.0003, 0.3325, 0.0552], ["C", 0.1667, 0.5, 0.0693], ["C", 0.3333, 0.8333, 0.0693], ["C", 0.1667, 1.0, 0.0693], ["C", 0.3333, 0.3333, 0.0693], ["C", 0.5, 0.6667, 0.0693], ["C", 0.5, 0.1667, 0.0693], ["C", 0.6667, 0.5, 0.0693], ["C", 0.8333, 0.8333, 0.0693], ["C", 0.6667, 1.0, 0.0693], ["C", 0.8333, 0.3333, 0.0693], ["C", 0.0, 0.6667, 0.0693], ["C", 0.0, 0.1667, 0.0693], ["Si", 0.1667, 0.5, 0.111], ["Si", 0.3333, 0.8333, 0.111], ["Si", 0.1667, 1.0, 0.111], ["Si", 0.3333, 0.3333, 0.111], ["Si", 0.5, 0.6667, 0.111], ["Si", 0.5, 0.1667, 0.111], ["Si", 0.6667, 0.5, 0.111], ["Si", 0.8333, 0.8333, 0.111], ["Si", 0.6667, 1.0, 0.111], ["Si", 0.8333, 0.3333, 0.111], ["Si", 0.0, 0.6667, 0.111], ["Si", 0.0, 0.1667, 0.111], ["C", 0.1667, 0.6667, 0.1249], ["C", 0.3333, 0.0, 0.1249], ["C", 0.1667, 0.1667, 0.1249], ["C", 0.3333, 0.5, 0.1249], ["C", 0.5, 0.8333, 0.1249], ["C", 0.5, 0.3333, 0.1249], ["C", 0.6667, 0.6667, 0.1249], ["C", 0.8333, 0.0, 0.1249], ["C", 0.6667, 0.1667, 0.1249], ["C", 0.8333, 0.5, 0.1249], ["C", 0.0, 0.8333, 0.1249], ["C", 0.0, 0.3333, 0.1249], ["Si", 0.1667, 0.6667, 0.1665], ["Si", 0.3333, 0.0, 0.1665], ["Si", 0.1667, 0.1667, 0.1665], ["Si", 0.3333, 0.5, 0.1665], ["Si", 0.5, 0.8333, 0.1665], ["Si", 0.5, 0.3333, 0.1665], ["Si", 0.6667, 0.6667, 0.1665], ["Si", 0.8333, 0.0, 0.1665], ["Si", 0.6667, 0.1667, 0.1665], ["Si", 0.8333, 0.5, 0.1665], ["Si", 0.0, 0.8333, 0.1665], ["Si", 0.0, 0.3333, 0.1665], ["C", 1.0, 0.5, 0.1803], ["C", 0.1667, 0.8333, 0.1803], ["C", 0.0, 0.0, 0.1803], ["C", 0.1667, 0.3333, 0.1803], ["C", 0.3333, 0.6667, 0.1803], ["C", 0.3333, 0.1667, 0.1803], ["C", 0.5, 0.5, 0.1803], ["C", 0.6667, 0.8333, 0.1803], ["C", 0.5, 1.0, 0.1803], ["C", 0.6667, 0.3333, 0.1803], ["C", 0.8333, 0.6667, 0.1803], ["C", 0.8333, 0.1667, 0.1803], ["Si", 1.0, 0.5, 0.222], ["Si", 0.1667, 0.8333, 0.222], ["Si", 0.0, 0.0, 0.222], ["Si", 0.1667, 0.3333, 0.222], ["Si", 0.3333, 0.6667, 0.222], ["Si", 0.3333, 0.1667, 0.222], ["Si", 0.5, 0.5, 0.222], ["Si", 0.6667, 0.8333, 0.222], ["Si", 0.5, 1.0, 0.222], ["Si", 0.6667, 0.3333, 0.222], ["Si", 0.8333, 0.6667, 0.222], ["Si", 0.8333, 0.1667, 0.222], ["C", 0.1667, 0.6667, 0.2359], ["C", 0.3333, 0.0, 0.2359], ["C", 0.1667, 0.1667, 0.2359], ["C", 0.3333, 0.5, 0.2359], ["C", 0.5, 0.8333, 0.2359], ["C", 0.5, 0.3333, 0.2359], ["C", 0.6667, 0.6667, 0.2359], ["C", 0.8333, 0.0, 0.2359], ["C", 0.6667, 0.1667, 0.2359], ["C", 0.8333, 0.5, 0.2359], ["C", 0.0, 0.8333, 0.2359], ["C", 0.0, 0.3333, 0.2359], ["H", 0.1667, 0.6667, 0.2595], ["H", 0.3333, 0.0, 0.2595], ["H", 0.1667, 0.1667, 0.2595], ["H", 0.3333, 0.5, 0.2595], ["H", 0.5, 0.8333, 0.2595], ["H", 0.5, 0.3333, 0.2595], ["H", 0.6667, 0.6667, 0.2595], ["H", 0.8333, 0.0, 0.2595], ["H", 0.6667, 0.1667, 0.2595], ["H", 0.8333, 0.5, 0.2595], ["H", 0.0, 0.8333, 0.2595], ["H", 0.0, 0.3333, 0.2595], ["O", 0.6581, 0.9728, 0.7955], ["O", 0.5705, 0.3149, 0.7324], ["Ti", 0.3015, 0.7546, 0.7287], ["O", 0.3377, 0.4957, 0.8052], ["O", 0.3238, 0.127, 0.7778], ["O", 0.9791, 0.7475, 0.6947], ["Ta", 0.297, 0.0692, 0.8178], ["O", 0.0552, 0.5158, 0.9104], ["O", 0.4943, 0.8353, 0.7324], ["O", 0.3433, 0.0865, 0.8617], ["Ti", 0.892, 0.5481, 0.7656], ["Ti", 0.3689, 0.4099, 0.8365], ["O", 0.5584, 0.0942, 0.7495], ["O", 0.8059, 0.1778, 0.9644], ["Ta", 0.9079, 0.1758, 0.882], ["Ta", 0.3269, 0.4848, 0.6664], ["O", 0.9755, 0.1519, 0.6904], ["O", 0.4375, 0.3901, 0.6821], ["O", 0.807, 0.1372, 0.7386], ["O", 0.7997, 0.8611, 0.688], ["O", 0.2532, 0.2222, 0.829], ["Ti", 0.6233, 0.0418, 0.8305], ["O", 0.8806, 0.8417, 0.9113], ["Ta", 0.3799, 0.0971, 0.7377], ["O", 0.0303, 0.001, 0.7296], ["O", 0.2091, 0.6877, 0.6925], ["Ta", 0.7296, 0.7358, 0.9326], ["O", 0.6274, 0.5438, 0.9139], ["O", 0.2636, 0.8917, 0.7424], ["O", 0.015, 0.5083, 0.9654], ["Ti", 0.8716, 0.0303, 0.6614], ["O", 0.1644, 0.3068, 0.9624], ["O", 0.4986, 0.0105, 0.6402], ["O", 0.2963, 0.2202, 0.7245], ["O", 0.8908, 0.7046, 0.7539], ["O", 0.4383, 0.5053, 0.7465], ["O", 0.6864, 0.2147, 0.6884], ["O", 0.7012, 0.2441, 0.8384], ["O", 0.6898, 0.8427, 0.6397], ["O", 0.5103, 0.5365, 0.6377], ["Ti", 0.1508, 0.151, 0.9388], ["O", 0.7677, 0.1711, 0.907], ["O", 0.3016, 0.705, 0.905], ["O", 0.4784, 0.0073, 0.9116], ["O", 0.352, 0.1601, 0.6399], ["O", 0.6835, 0.8349, 0.9643], ["Ti", 0.8842, 0.8188, 0.7237], ["O", 0.4911, 0.6581, 0.6838], ["O", 0.5713, 0.2625, 0.9154], ["O", 0.2079, 0.3996, 0.6997], ["O", 0.2364, 0.6092, 0.7546], ["O", 0.8859, 0.4408, 0.7334], ["O", 0.9944, 0.5257, 0.6423], ["Ta", 0.6631, 0.9579, 0.7547], ["Ti", 0.2822, 0.4753, 0.7669], ["O", 0.3495, 0.2844, 0.9115], ["O", 0.6072, 0.8039, 0.9095], ["O", 0.6928, 0.599, 0.7046], ["Ta", 0.7212, 0.2548, 0.7263], ["O", 0.868, 0.5795, 0.8407], ["O", 0.5157, 0.8934, 0.856], ["Ta", 0.3685, 0.113, 0.9012], ["O", 0.1195, 0.299, 0.7575], ["Ta", 0.6492, 0.1618, 0.9404], ["Ti", 0.7086, 0.4105, 0.8274], ["O", 0.1639, 0.8337, 0.6402], ["O", 0.1644, 0.8046, 0.9625], ["O", 0.8272, 0.1463, 0.6394], ["O", 0.4552, 0.0384, 0.8158], ["O", 0.3091, 0.6271, 0.6404], ["Ta", 0.1729, 0.5388, 0.8765], ["O", 0.6535, 0.322, 0.9646], ["O", 0.0424, 0.6113, 0.7917], ["O", 0.337, 0.1869, 0.9632], ["O", 0.5443, 0.4179, 0.8359], ["O", 0.5137, 0.013, 0.9652], ["O", 0.1722, 0.6651, 0.8487], ["O", 0.3165, 0.4904, 0.8681], ["Ti", 0.5161, 0.389, 0.9355], ["O", 0.1263, 0.8902, 0.8194], ["O", 0.8099, 0.6628, 0.6412], ["O", 0.0417, 0.1578, 0.9055], ["Ta", 0.1657, 0.6496, 0.9424], ["O", 0.1974, 0.339, 0.6393], ["O", 0.3156, 0.6524, 0.9642], ["Ti", 0.4998, 0.1564, 0.6607], ["Ta", 0.0694, 0.6897, 0.6682], ["O", 0.644, 0.3172, 0.6401], ["O", 0.7522, 0.8526, 0.7473], ["Ta", 0.1144, 0.2089, 0.7216], ["O", 0.5034, 0.4998, 0.9653], ["O", 0.0166, 0.3566, 0.8631], ["O", 0.998, 0.0075, 0.6392], ["O", 0.4017, 0.0745, 0.6968], ["O", 0.8033, 0.0562, 0.852], ["O", 0.7344, 0.4257, 0.7875], ["O", 0.8184, 0.6695, 0.9633], ["Ta", 0.6673, 0.6813, 0.6678], ["Ti", 0.0466, 0.6932, 0.8259], ["O", 0.0213, 0.0163, 0.964], ["Ti", 0.4895, 0.8524, 0.8947], ["Ti", 0.5154, 0.4431, 0.7176], ["O", 0.1942, 0.0071, 0.9186]]}, "definitions": "The barrier for holes is the channel's valence edge less the insulator's, and that for electrons is the insulator's conduction edge less the channel's. By our own rule, the glass's valence edge passes over one filled level for every 20 anions, which in oxides usually puts it 0.2 to 0.7 eV under the highest, and with nitrogen can put it further. Its conduction edge passes over up to as many empty levels that are spread over fewer than ten atoms.", "run_times": ["r²SCAN and HSE06 on the channel's crystal (8 atoms): 8 s on 16 vCPUs (Intel Xeon).", "melt, quench and vibrations of the glass with PET-MAD, 6 runs (104 atoms): 1,567 to 2,513 s each on 4 vCPUs (AMD EPYC).", "r²SCAN relaxation of the glass in the DFT code, 6 runs (104 atoms): 155 to 322 s each on 16 vCPUs (AMD EPYC, Intel Xeon).", "levels of the glass in the DFT code, once with HSE06 and twice with dielectric-dependent PBE0, 6 runs (104 atoms): 269 to 443 s each on 16 vCPUs (AMD EPYC, Intel Xeon).", "melt and quench of the insulator on the channel with PET-MAD, 10 runs (271 atoms): 1,381 to 6,287 s each on 16 vCPUs (AMD EPYC).", "r²SCAN relaxation of the stack in the DFT code, 10 runs (367 atoms): 197 to 466 s each on 16 vCPUs (AMD EPYC, Intel Xeon)."]}